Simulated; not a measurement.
{"formula": "WTe2", "space_group": "R3m", "property": "large polarons", "method": {"name": "r²SCAN+rVV10, by Fröhlich's model and Feynman's solution of it, from the band masses, the Born charges and the vibrations at Γ, with the response to a field in r²SCAN", "program": "dft", "known_error": "In our tests on six simple semiconductors and halides, the electrons' coupling lay within 20% of the value that follows from measurements in five (listed by Devreese, arXiv:cond-mat/0004497) and was half of it in CuCl (whose measured phonon we took from memory), and holes, edges of d or f bands and compounds of Pb, Bi or Po weren't tested."}, "notes": ["Spin–orbit coupling is left out. Where an edge is made of the levels of W or Te, other than s levels, it can change that carrier's mass severalfold, and the other values change with the mass.", "Masses are in electron masses, at the polar phonons' energy from each band edge, and α is the Fröhlich coupling. The model leaves out short-range forces, which can trap a carrier whatever its α.", "Here k is in the reciprocal vectors of the cell that is given.", "The remaining notes are on the crystal's structure and ground state.", "Without spin–orbit coupling, a narrow gap in r²SCAN+rVV10 of a compound of Sb, Te, Hg or Tl can be too wide as well as too narrow.", "With spin–orbit coupling a gap in r²SCAN+rVV10 is usually too narrow, so it needn't be nearer the real one than the gap without."], "caution": "Some of these results are doubtful; see the notes after them.", "values": {"electron_frohlich_coupling": null, "electron_polaron_binding_meV": null, "electron_polaron_mass_m_e": null, "hole_frohlich_coupling": 0.074, "hole_polaron_binding_meV": 1.9, "hole_polaron_mass_m_e": 1.2, "mean_longitudinal_polar_phonon_meV": 26}, "structure": {"cell": {"a": 3.543, "c": 21.452}, "sites": [["W", "3a", 0, 0, 0], ["Te", "3a", 0, 0, 0.2496], ["Te", "3a", 0, 0, 0.4172]], "relaxed_in": "r²SCAN+rVV10", "starting_structure": "a calculated one from the Open Quantum Materials Database"}, "ground_state": {"method": "r²SCAN+rVV10", "program": "dft", "energy_above_hull_meV_per_atom": 35, "magnetic_order": "none"}, "notes_on_the_results": {"notes": ["ε∞ is 14.30 and ε₀ is 15.0, and 1/ε∞ − 1/ε₀, as a mean over directions, is 0.00297. The longitudinal polar modes that screen most lie between 25 and 30 meV.", "Electrons, at a point near k = (0.2, 0.2, 0): the conductivity mass is 0.47, and α uses ⟨√m⟩² = 0.48. Summed over the polar modes, α is 0.05, and with a mean phonon of 26 meV the length √(ħ/2mω) is 17.6 Å. The polaron is bound by 1.2 meV, and its mass is 0.47. None of these numbers for the electrons counts as a value, since in r²SCAN+rVV10 another valley at a point near k = (0.33, 0.33, 0), or a flat stretch of the band, lies within 0.05 eV of their edge, and the model leaves that out.", "Holes, at the zone-boundary point k = (0, 0, 1.5): the conductivity mass is 1.2, and α uses ⟨√m⟩² = 1.2. Summed over the polar modes, α is 0.07, and with a mean phonon of 26 meV the length √(ħ/2mω) is 11.1 Å. The polaron is bound by 1.9 meV, and its mass is 1.2. Another valley at a point near k = (0.33, 0.34, 0.5), 0.08 eV further from the gap, is left out.", "With so narrow a calculated gap, ε∞ and a light band's mass can be far off, and the polarons' values with them.", "The remaining notes are on the crystal's structure and ground state.", "The crystal lies 35 meV per atom above another structure of this formula, one from the Materials Project in space group Pmn2_1."]}, "run_times": {"this_property": ["r²SCAN+rVV10 finite-difference Γ-point phonons with their ground state (3 atoms, 338 k-points): 12 s on 16 vCPUs (AMD EPYC).", "r²SCAN DFPT permittivity and Born charges with their ground state (3 atoms, 338 k-points, further k-points of its own for the field's response): 38 s on 4 vCPUs (AMD EPYC).", "r²SCAN+rVV10 single point with band energies, 8 runs (3 atoms, 196 k-points): from 2 s (bands at 11 k-points) to 7 s (bands at 197 k-points) on 4 vCPUs (AMD EPYC), summing to 26 s.", "Together these used 7.5 vCPU-minutes."]}}